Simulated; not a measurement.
{"formula": "NbRhPt", "space_group": "Cmcm", "property": "relaxed structure and formation energy", "method": {"name": "r²SCAN", "program": "dft", "known_error": "On alloys and other crystals with few anions or none in our tests, it missed measured formation enthalpies by 0.05 eV per atom and volumes by 1.5% on average. Its competing phases and elements may have used any of our builds. Put on one zero, their energies agreed within 0.13 meV per atom in nine of ten, but about one magnetic run in fifty ended in another state."}, "notes": ["A learned potential took the relaxation's first steps, and DFT finished it. No distortion of lower symmetry was looked for, except any that an order of spins or orbitals brings, so the crystal may be unstable against one.", "The values with spin–orbit coupling rest on a further run, with no atom moved. All the others leave it out.", "The hull is built from a list of measured and predicted phases of these elements, in the same method. Most of those were relaxed by a learned potential and then loosely by DFT, which in a few left the potential's cell as it was.", "In our tests the cohesive energies of 22 transition metals missed by 0.4 eV per atom on average, and a compound carries its elements' errors in proportion.", "The states at the Fermi level are averaged over about 0.1 eV.", "The formation energy is relative to bcc Nb, fcc Rh and fcc Pt.", "Our list of phases has no other structure of this formula, so none was compared."], "structure": {"cell": {"a": 3.885, "b": 11.979, "c": 3.999}, "sites": [["Nb", "4c", 0, 0.1004, 0.25], ["Rh", "4c", 0, 0.7505, 0.25], ["Pt", "4c", 0, 0.4219, 0.25]], "relaxed_in": "r²SCAN", "before_relaxation": {"source": "a calculated one from the Alexandria database", "space_group": "Cmcm", "cell": {"a": 3.937, "b": 12.031, "c": 4.023}, "sites": [["Nb", "4c", 0, 0.0993, 0.25], ["Rh", "4c", 0, 0.7503, 0.25], ["Pt", "4c", 0, 0.4215, 0.25]]}}, "values": {"formation_energy_eV_per_atom": -0.638, "energy_above_hull_meV_per_atom": 35, "cohesive_energy_eV_per_atom": 6.49, "band_gap_eV": 0.0, "states_at_fermi_level_per_eV_per_atom": 0.72, "unenhanced_sommerfeld_coefficient_mJ_per_K2_per_mol_of_atoms": 1.69, "density_g_per_cm3": 13.95, "volume_Å3_per_atom": 15.51, "magnetic_order": "none", "formation_energy_with_spin_orbit_eV_per_atom": -0.631, "band_gap_with_spin_orbit_eV": 0.0, "states_at_fermi_level_with_spin_orbit_per_eV_per_atom": 0.74, "dimensions_of_bonding": 3, "is_polar": false, "nearest_neighbours_Å": {"Nb–Rh": 2.65, "Pt–Pt": 2.74}, "neighbours": {"Nb": "4 Rh (2 at 2.65 and 2 at 2.68 Å), 6 Pt (4 at 2.80 and 2 at 2.89 Å) and 2 Nb at 3.13 Å [cuboctahedron]", "Rh": "4 Nb (2 at 2.65 and 2 at 2.68 Å), 4 Rh at 2.79 Å and 4 Pt (2 at 2.83 and 2 at 2.87 Å) [cuboctahedron]", "Pt": "2 Pt at 2.74 Å, 6 Nb (4 at 2.80 and 2 at 2.89 Å) and 4 Rh (2 at 2.83 and 2 at 2.87 Å) [cuboctahedron]"}, "lowest_mixture_of_other_formulas": [{"formula": "NbRh3", "space_group": "P6_3/mmc", "share_of_atoms": 0.444, "formation_energy_eV_per_atom": -0.582, "structure_is_from": "the Materials Project"}, {"formula": "NbPt2", "space_group": "Immm", "share_of_atoms": 0.333, "formation_energy_eV_per_atom": -0.77, "structure_is_from": "the Materials Project"}, {"formula": "NbPt", "space_group": "P4/mmm", "share_of_atoms": 0.222, "formation_energy_eV_per_atom": -0.71, "structure_is_by_analogy": true}], "energy_above_that_mixture_meV_per_atom": 35}, "notes_on_the_results": {"notes": ["No lower state came from starting with parallel or opposed spins."]}, "run_times": {"relaxation_and_ground_state": ["The learned potential PET-MAD, first guess at the structure, which DFT may not use (6 atoms): 16 s on 4 vCPUs (AMD EPYC).", "r²SCAN single point, 17 runs: from 7 s (6 atoms, 400 k-points, light settings) to 24 s (12 atoms, 210 k-points, spin-polarised, light settings) on 4 vCPUs (AMD EPYC), summing to 3.5 min.", "r²SCAN single point, 2 runs (12 atoms, spin-polarised, light settings): 14 s (270 k-points) and 18 s (200 k-points) on 16 vCPUs (AMD EPYC).", "r²SCAN relaxation (6 atoms, 400 k-points, 5 steps): 17 s on 4 vCPUs (AMD EPYC).", "r²SCAN single point with band energies (6 atoms, 480 k-points, bands at 358 k-points): 7 s on 16 vCPUs (AMD EPYC).", "r²SCAN single point with density of states (6 atoms, 288 k-points, 2,304-point k-mesh for the density of states): 15 s on 4 vCPUs (AMD EPYC).", "r²SCAN+SOC single point with density of states (6 atoms, 288 k-points, 2,304-point k-mesh for the density of states): 20 s on 16 vCPUs (AMD EPYC).", "Together these used 33 vCPU-minutes."]}}